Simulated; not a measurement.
{"film": "TiN", "face": "TiN(100)", "precursor": "TiBr4", "co_reactants": ["NH3"], "about": "A calculated cycle of thermal atomic layer deposition (ALD), in growth on one face of the film itself, so it says nothing of nucleation on another material. Its values are calculated, and use a measurement only where they say so. The precursor and the process may never have been tried, and volatility wasn't calculated. * marks an adsorbed species, (g) a gas and (s) a solid. Formulas show which atoms are joined, and no multiple bonds.", "caveat": "In rev-vdW-DF2's tests of this slab with Cl, CO and an adatom, a finer k-mesh than the energies' moved an energy of adsorption by up to 0.03 eV (1.4%), a wider cell (where the site was the same) by 0.010 eV (0.5%), and more held layers by 0.12 eV (6.2%), where the percentages are of those energies' mean size. Its low work function can bring the program's warning of density in the vacuum, but 7.5 Å more vacuum moved the energies of NH₃, NH₂ and Br by under 0.001 eV (0.1% of their binding). Vibrations are taken on a rigid slab, so by the reduced mass the stretch of a bond to one of its N, other than H's, can be a quarter or more too low.", "series": ["Thermal ALD on TiN(100) with NH3, in which the metal's precursor changes", "Thermal ALD on TiN(100) from TiBr4, in which the co-reactant changes", "Thermal ALD from TiBr4 and NH3, in which the film or its face changes"], "conditions": "TiBr4 at 10 Pa for 2 s, then NH3 at 100 Pa for 10 s, each followed by 5 s in vacuum.", "method": {"slab": "The slab was cut from the crystal at rev-vdW-DF2's lattice (a = 4.230 Å), and is 6.4 Å thick, with its lowest 50% of atoms held and N and Ti outermost. In rev-vdW-DF2 it had the lowest surface energy of 6 endings with the film's own formula, of 6 low-index faces that aren't polar, each in its smallest cell.", "dft": "Plane-wave PAW DFT in our DFT code. Each adsorbed fragment and each step was calculated alone on a slab about 11 to 14 Å wide. Learned potentials proposed poses and paths, and rev-vdW-DF2 gave the structures and the adsorbates' harmonic vibrations. r²SCAN+rVV10, optB88-vdW and RPBE are single points on those. optB88-vdW is close kin to rev-vdW-DF2, so their agreement shows little. RPBE has no dispersion, and can leave a molecule unbound on those structures, which acts as a false barrier to its landing, so its kinetics means little for bulky precursors.", "network": "The steps were listed by rule: the loss of each ligand, the scissions of small fragments, chosen transfers of H and of ligands, and the ways to volatile products. A step outside that list may be faster. A metal complex or silane that any of our cycles doses is taken only in the pose in which it lands, even where a step makes it on the face. Some have a form that is lower by 0.2 to about 2 eV, so such a step can be far too slow. On a nitride the metal can also take one NH3, or a fragment of it, which may have fewer H as ligands leave. It keeps that while its other ligands leave in one assumed order. The metal and its N then join a nitride as at a kink, bare or with one adsorbed O, or in the further run with one halogen, and nitrides can grow in every run. No N bridges two adsorbed metal atoms, and the slab's own N can be bonded to, but leaves only by way of the solid. An amine or a hydrazine gives the metal N only by breaking on the face. For crowding, species with only N, H and the metal count as a co-reactant's, whichever reactant brought their N.", "rates": "Harmonic transition-state theory, on the adsorbates' own modes less a saddle's lowest, with those under 50 cm⁻¹ raised to that, and ideal gases with their full entropy. There's no tunnelling, and equivalent paths count once. Diffusion and a molecule's landing in its adsorbed state are assumed to have no barrier. An atom joins or leaves a solid, with no barrier, as a bare adatom. On a flat face a lone one usually lies well above the solid, so the last ligand may leave more easily at a real step or island. A metal atom can also do so with one of the face's O, as at a kink, and in a further run with one halogen. Either can give etching, which may or may not be real. Where DFT's layers of a compound film's own elements, or of Al or Zn, gather into islands, atoms also pass straight between those and the solids, which can speed etching as well as growth, though a step's values are a lone adatom's. Other atoms first have to leave theirs.", "simulation": "Our own mean-field rate equations, with 15 sites a nm² and nothing fitted to measurements, ran from the clean face for up to 100 cycles. Residues can go on building up for thousands, so even a growth that isn't marked as still changing may later fall, or stop. By-products never return, one with a metal, Si or B but no C or H leaves no faster than its vapour pressure in that functional allows (where it isn't also a reactant, and the calculated solids and 100 Pa of O2 can make it up; RPBE's is often many powers of ten above the others', and can give false etching), and the face keeps its structure. In a cycle, residues stay on top and block the face, and a solid that their chemical potentials favour is only noted. The precursor was also run by itself, on the steps that all its cycles on this face share, and once more with its metal's carbides, nitrides, oxides and phosphides free to grow and one atomic layer of the film within reach. Any carbon of its own can also become graphite, with no barrier, in a third such run, and in no other. In those three its own O, and its N except on a nitride, are crowded as its other fragments are. No other solid has a surface of its own, so the model can miss the growth of an oxide that ends a real window. The cycles ended sooner only where they repeated exactly, or were very slow to integrate. Any others are marked as still changing if their deposit varied by over 5% plus 0.005 atoms a nm² in the last 30, unless they swing. A swing's mean can depend on the time steps. The metal and each calculated compound of the film's two elements can grow, with no barrier to nucleation or to mixing, though a bare metal atom reaches a compound only through its pure solid, and one atomic layer of the earlier film can react in each cycle, or in the whole of a reactant's run by itself. Many windows rest on that depth. Bare foreign adatoms that are under 1e-20 a site name no solid, unless the face also holds islands of them, or bare carbon chains.", "crowding": "A fragment's binding weakens as in DFT's layers of it, or of one with the same two or more atoms other than H, and steeply beyond the densest, which a small cell can make too sharp for a large ligand. Any other, and NH3, is raised by the layer's spreading pressure times its van der Waals footprint, and if it's volatile by at most its binding. Any attraction in DFT's layers is left out, unless single atoms gather into islands. A gas with a calculated vapour pressure counts as volatile above 1e-4 Pa, a sharp switch that can itself start or stop the growth. Only this cycle's own layers lend their curves, so another cycle on this face may crowd the same fragment differently. A molecule that may lie on top of the layer takes almost no room, so one that evaporates slowly can pile up past a layer. A metal complex's saddle is raised as its reactants are, and any other by the mean of its two sides. There are no hydrogen bonds between unlike species, so NH3 and H2O are hindered too much. In 5678 of our rev-vdW-DF2 calculations of a fragment or a saddle in a layer of another, made after this rule was chosen, the mean rise was 0.52 eV, and 0.80 eV by this rule, whose mean error was 0.50 eV (77% of the rises' mean size). 40% of those layers were of O, CO, Cl or F, and 75% on pure metals. A full layer can jam, since a step's products need their whole size in it, which can give a false lack of growth. Growth can be very sensitive to those sizes: making one residue 7% smaller cut one cycle's a hundredfold, and giving fragments that differ only in H their own sizes, in place of one, moved some onsets by over 200 K, in several functionals alike. The model also assumes that H crowds only H, that bare metal atoms crowd only each other, that a co-reactant's own O, N, halogen, Si, B, Al or Zn species crowd only each other (but for O beside a halide or oxide precursor), and that all the rest crowd each other. In DFT's layers those groups do crowd each other. The assumption stands in for a real layer's defects and for reactions on top of it, so the groups' amounts can add up to more than a real face holds. One further run has a single group."}, "checks_against_measurements": ["This model missed our pass mark against published processes (70% of each outcome right, and temperatures within 50 K, better than guessing their median and 75% in order). So did an earlier version, whose cases guided its changes. It ran at its own doses, on flat faces, and is fitted to no case, but wasn't built blind to any. Growth counted, self-limited or not, at any temperature that the paper tried, unless one foreign solid stayed favoured. The figures are rev-vdW-DF2's. Its new cases are too few for a pass. Of 6 processes that grew the metal, it grew it in 3, but all of those are just old cases with one more dose. In 6 that grew an oxide or a nitride, it grew no metal, but nothing else either. For 7 precursors, its temperatures of decomposition were a mean 219 K from the published ones (42% of the absolute temperature; +162 K with its sign), or 120 K (23%; +40 K) if their carbon can become graphite, against 85 K for guessing their median. Many of the published ones are only upper bounds, and one is disputed. On the old cases, which are no test of the changes, it grew the metal in 19 of the 24 that did (RPBE in 4, and rev-vdW-DF2 in 2 if every adsorbate crowds every other), and wrongly in 3 of the 11 that didn't. It was off by 78 K (16%; +58 K) in 18 lowest reported temperatures of growth, against 47 K for guessing, and by 267 K (50%; +255 K) in 8 of decomposition, or 126 K (24%; +37 K) with graphite, against 86 K. Temperatures outside 50 to 650 °C count as those ends, and without graphite 9 of the 15 precursors didn't decompose below 650 °C. Most of the processes that grew the metal burn the ligands of Ru, Rh or Ir, and none confirms the model's growth from a chloride, or of a silicide or an aluminide.", "The model also missed our pass mark on published processes for Co, Cu, Ni, Pt, W and four nitrides, with no silicide or aluminide among them. They were listed beforehand, but the model was then changed after runs on closely related cycles, and a few weren't calculated. In rev-vdW-DF2 it grew the metal in 13 of 15 that did (7 if every adsorbate crowds every other, and 4 in RPBE), though two of those were only a Cu precursor's own decomposition. The count stayed at 13 until more of nitrogen's steps were added, which made it 14, but that came after these results had been seen, so the gain is no test. It grew the metal in just 2 of 12 more that had been set aside as poorer tests. It grew a conducting nitride in 2 of 10 that did, and only from 450 °C. Of 28 that gave an oxide, another nitride or nothing, it wrongly grew the conductor in 11 (4 with that crowding), and nothing in 14. With O₂ or O₃ as the only co-reactant, all 12 processes of Co, Cu, Ni and W really gave oxides, but it gave the metal in 7. It was off by a mean 122 K (23% of the absolute temperature; +89 K with its sign) in 11 lowest reported temperatures of growth, most of all on the nitrides, against 79 K for guessing their median. In 11 temperatures of decomposition, many only bounds and none on Cu or Ni, it was off by 264 K (51%; +264 K), or 135 K (26%; +84 K) with graphite, against 66 K. Those figures count as 650 °C the 2 that didn't grow below that, and the 7 that didn't decompose (1 with graphite).", "Against the tabulated enthalpies of 26 whole reactions of 12 precursors (halides, carbonyls and RuO₄), for each molecule of precursor, the mean absolute error was 1.57 eV (47% of the mean size) in rev-vdW-DF2, 1.59 (47%) in r²SCAN+rVV10, 1.94 (57%) in optB88-vdW and 1.76 (52%) in RPBE. Every one was too far uphill in every method, so the methods' spread doesn't show this error. VASP repeated three of them in all but RPBE, and was a further 0.05 to 0.36 eV uphill (2% to 13% of the error). In rev-vdW-DF2, 93 differences between them of over 0.3 eV (5.1 on average) were 15% off, and 95% had the right sign. So rev-vdW-DF2 missed our pass mark (0.5 eV and 15%). For 3 that burn two precursors' ligands, the mean absolute error was 5.53 eV (8.9% of the mean size) in rev-vdW-DF2, 4.46 (7.1%) in r²SCAN+rVV10, 5.67 (9.1%) in optB88-vdW and 4.88 (7.8%) in RPBE. So rev-vdW-DF2 missed our pass mark (the same).", "Against 15 barriers of small molecules on Ru, Rh, Ir and NiAl, derived from measurements (three are those of functionals that match molecular beams, one of them RPBE), the mean absolute error was 0.41 eV (46% of the mean size) in rev-vdW-DF2, 0.50 (55%) in r²SCAN+rVV10, 0.35 (39%) in optB88-vdW and 0.16 (18%) in RPBE. On average rev-vdW-DF2 put the 7 from the gas 0.56 eV (77%) too low, the 5 splittings on the surface 0.29 eV (31%) too low and the 3 recombinations 0.28 eV (22%) too high. In rev-vdW-DF2, 29 differences between them of over 0.2 eV (0.87 on average) were 58% off, and 86% had the right sign. So rev-vdW-DF2 missed our pass mark (0.2 eV and 25%, with differences under 50% off and 85% right in sign). RPBE met it. Trends between faces are barely tested. No measured case had a halogen, a precursor or a large ligand, or was on Mo or a silicide.", "Against 9 binding energies of H, O and small molecules on Ru, Rh and Ir, derived from measurements, the mean absolute error was 0.33 eV (29% of the mean size) in rev-vdW-DF2, 0.49 (43%) in r²SCAN+rVV10, 0.33 (29%) in optB88-vdW and 0.29 (25%) in RPBE. In rev-vdW-DF2, all of them were too strong. RPBE's error is mostly that of NH₃ and two alkanes, which it binds too weakly or not at all. In rev-vdW-DF2, 7 differences between them of over 0.2 eV (0.61 on average) were 25% off, and 100% had the right sign. So rev-vdW-DF2 missed our pass mark (0.2 eV and 25%, with differences under 50% off and 85% right in sign). Trends between faces are barely tested. No measured case had a halogen, a precursor or a large ligand, or was on Mo or a compound."], "this_network": {"fragments": 51, "steps": {"with a saddle": 91, "with no saddle on their lowest proposed path": 3, "with an estimated top": 14, "dropped, since a fragment of theirs falls apart by itself": 2, "left out for want of a value": 2}, "layers": 7, "left_out": ["Ti(NH2)Br4* + H* → Ti(NH2)Br3* + HBr*", "Ti(NH)Br4* + H* → Ti(NH)Br3* + HBr*"]}, "how_steps_are_given": "Each functional's list is the reaction energy and the barrier (electronic, in eV), and log10 of the rate constant per second at 200, 300 and 400 °C. All are for the bare face, and count from reactants that lie apart, so crowding changes them. A rate is the constant times each reactant's coverage, and a landing's is for one site at its dose's pressure. The bonds and the prefactor are rev-vdW-DF2's, and the prefactor goes with the electronic barrier at 300 °C. The lists of fastest steps rank only scissions, chosen transfers and desorption, and not additions or most other reverse steps, which may be faster.", "cycle": {"simulation": "rev-vdW-DF2's at 475 °C", "outcome": "self-limited growth", "its last cycle's balance for each Ti atom, to two figures, without traces but with side reactions, which an endless supply of gas can make huge": "1.8 TiBr4(g) + 2 NH3(g) → TiN(s) + 0.76 TiBr3(g) + 0.23 NHNH(g) + 0.34 H2(g) + 0.25 N2(g) + 4.8 HBr(g)", "route": "One closed route along that cycle's net flows, for one unit of TiN. Others run beside it, so its net reaction needn't be the balance.", "net": {"reaction": "TiBr4(g) + 3/2 NH3(g) → TiN(s) + 1/4 NHNH(g) + 4 HBr(g)", "electronic energy, and free energy at 200, 300 and 400 °C with each gas at 1 bar, in eV": {"rev-vdW-DF2": [2.72, 1.32, 1.12, 0.92], "r²SCAN+rVV10": [2.99, 1.58, 1.38, 1.19], "optB88-vdW": [2.86, 1.46, 1.26, 1.06], "RPBE": [3.34, 1.94, 1.74, 1.54]}, "agreement": "The functionals agree on the sign at 300 °C, where they differ by up to 0.62 eV, or 45% of its mean size."}, "doses": [{"dose": "TiBr4", "sum": "TiBr4(g) → TiBr4*", "steps": [{"step": "TiBr4(g) → TiBr4*", "rev-vdW-DF2": [-3.78, 0.0, 3.6, 3.6, 3.5], "r²SCAN+rVV10": [-4.34, 0.0, 3.6, 3.6, 3.5], "optB88-vdW": [-3.94, 0.0, 3.6, 3.6, 3.5], "RPBE": [-1.94, 0.0, 3.6, 3.6, 3.5]}]}, {"dose": "NH3", "sum": "TiBr4* + 3/2 NH3(g) → TiN(s) + 1/4 NHNH(g) + 4 HBr(g)", "steps": [{"step": "TiBr4* → TiBr3* + Br*", "rev-vdW-DF2": [0.78, 0.98, 2.6, 4.5, 5.7], "r²SCAN+rVV10": [0.65, 1.04, 2.0, 3.9, 5.3], "optB88-vdW": [0.74, 0.96, 2.9, 4.7, 5.9], "RPBE": [0.48, 0.89, 3.6, 5.3, 6.4], "bonds_at_the_saddle": "Ti–Br 4.06 Å", "log10_prefactor": 13.1}, {"step": "NH3(g) → NH3*", "times": "3/2", "rev-vdW-DF2": [-0.86, 0.0, 5.3, 5.2, 5.2], "r²SCAN+rVV10": [-0.93, 0.0, 5.3, 5.2, 5.2], "optB88-vdW": [-0.89, 0.0, 5.3, 5.2, 5.2], "RPBE": [-0.37, 0.0, 5.3, 5.2, 5.2]}, {"step": "NH3* → NH2* + H*", "times": "2", "rev-vdW-DF2": [0.78, 1.06, 2.4, 4.1, 5.2], "r²SCAN+rVV10": [0.55, 1.03, 2.7, 4.3, 5.4], "optB88-vdW": [0.64, 1.08, 2.1, 3.8, 5.0], "RPBE": [0.67, 1.1, 1.9, 3.7, 4.9], "bonds_at_the_saddle": "N–H 1.51 Å", "log10_prefactor": 13.3}, {"step": "TiBr3* + NH2* → Ti(NH2)Br3*", "rev-vdW-DF2": [-1.62, 0.11, 10.8, 11.0, 11.1], "r²SCAN+rVV10": [-1.57, 0.16, 10.2, 10.5, 10.8], "optB88-vdW": [-1.58, 0.12, 10.7, 10.9, 11.1], "RPBE": [-1.33, 0.26, 9.2, 9.7, 10.0], "bonds_at_the_saddle": "Ti–N 4.18 Å", "log10_prefactor": 12.0}, {"step": "Ti(NH2)Br3* → Ti(NH)Br3* + H*", "rev-vdW-DF2": [0.82, 1.33, 0.2, 2.4, 4.0], "r²SCAN+rVV10": [0.67, 1.38, -0.3, 2.0, 3.7], "optB88-vdW": [0.71, 1.4, -0.5, 1.9, 3.5], "RPBE": [0.76, 1.42, -0.7, 1.7, 3.4], "bonds_at_the_saddle": "N–H 1.40 Å", "log10_prefactor": 14.1}, {"step": "Ti(NH)Br3* → Ti(NH)Br2* + Br*", "rev-vdW-DF2": [0.48, 0.65, 6.0, 7.2, 8.0], "r²SCAN+rVV10": [0.49, 0.7, 5.4, 6.7, 7.6], "optB88-vdW": [0.46, 0.63, 6.1, 7.3, 8.1], "RPBE": [0.19, 0.57, 6.8, 7.9, 8.6], "bonds_at_the_saddle": "Ti–Br 3.96 Å", "log10_prefactor": 12.9}, {"step": "Ti(NH)Br2* → TiNBr2* + H*", "rev-vdW-DF2": [0.74, 1.22, 0.4, 2.5, 4.0], "r²SCAN+rVV10": [0.57, 1.24, 0.2, 2.3, 3.8], "optB88-vdW": [0.64, 1.29, -0.3, 1.9, 3.5], "RPBE": [0.69, 1.31, -0.6, 1.7, 3.3], "bonds_at_the_saddle": "N–H 1.36 Å", "log10_prefactor": 13.2}, {"step": "TiNBr2* → TiNBr* + Br*", "rev-vdW-DF2": [1.13, 1.33, -1.4, 1.1, 2.8], "r²SCAN+rVV10": [0.99, 1.33, -1.4, 1.1, 2.8], "optB88-vdW": [1.08, 1.31, -1.2, 1.3, 3.0], "RPBE": [0.94, 1.29, -1.0, 1.4, 3.1], "bonds_at_the_saddle": "Ti–Br 4.27 Å", "log10_prefactor": 12.8}, {"step": "TiNBr* → TiN* + Br*", "rev-vdW-DF2": [1.02, 1.04, 1.2, 3.2, 4.5], "r²SCAN+rVV10": [1.19, 1.23, -0.8, 1.5, 3.1], "optB88-vdW": [1.01, 1.03, 1.3, 3.2, 4.6], "RPBE": [1.04, 1.11, 0.5, 2.5, 4.0], "bonds_at_the_saddle": "Ti–Br 4.10 Å", "log10_prefactor": 12.3}, {"step": "TiN* → TiN(s), as at a kink, with no saddle by assumption", "reaction_energy_eV": {"rev-vdW-DF2": -4.02, "r²SCAN+rVV10": -4.18, "optB88-vdW": -3.94, "RPBE": -3.71}}, {"step": "2 NH2* → NH3* + NH*", "times": "1/2", "rev-vdW-DF2": [0.42, 0.42, 8.0, 8.9, 9.6], "r²SCAN+rVV10": [0.51, 0.51, 7.0, 8.1, 8.9], "optB88-vdW": [0.43, 0.43, 7.8, 8.8, 9.5], "RPBE": [0.42, 0.46, 7.8, 8.5, 9.0], "bonds_at_the_saddle": "N–H 1.29 Å, N–H 1.34 Å", "log10_prefactor": 12.6}, {"step": "2 NH* → NHNH*", "times": "1/4", "rev-vdW-DF2": [-0.05, 1.56, -3.5, -0.6, 1.4], "r²SCAN+rVV10": [0.27, 1.83, -6.4, -3.0, -0.6], "optB88-vdW": [0.16, 1.64, -4.3, -1.3, 0.8], "RPBE": [0.38, 1.87, -6.8, -3.3, -0.9], "bonds_at_the_saddle": "N–N 2.02 Å", "log10_prefactor": 13.1}, {"step": "NHNH* → NHNH(g)", "times": "1/4", "rev-vdW-DF2": [2.04, 2.04, -3.9, -0.3, 2.2], "r²SCAN+rVV10": [2.3, 2.3, -6.8, -2.6, 0.2], "optB88-vdW": [2.12, 2.12, -4.8, -1.0, 1.6], "RPBE": [1.32, 1.32, 3.8, 6.1, 7.6], "log10_prefactor": 17.6}, {"step": "Br* + H* → HBr(g)", "times": "4", "note": "No minimum was found for HBr*, whose pieces stand for it.", "rev-vdW-DF2": [1.55, 1.55, -1.3, 1.5, 3.5], "r²SCAN+rVV10": [1.98, 1.98, -5.8, -2.2, 0.3], "optB88-vdW": [1.74, 1.74, -3.3, -0.1, 2.1], "RPBE": [1.2, 1.2, 2.5, 4.6, 6.1], "log10_prefactor": 15.2}]}]}, "competing_reactions": {"fastest_steps_of_each_reactant_and_ligand": {"TiBr4*": [{"step": "TiBr4* → TiBr3* + Br*", "values": "as above"}, {"step": "TiBr4* + H* → TiBr3* + Br* + H*", "note": "Its top isn't a converged saddle, but is held where a learned potential's was. No minimum was found for HBr*, whose pieces stand for it.", "rev-vdW-DF2": [0.78, 1.9, -6.4, -2.9, -0.4], "r²SCAN+rVV10": [0.65, 2.09, -8.5, -4.6, -1.8], "optB88-vdW": [0.74, 2.0, -7.5, -3.7, -1.1], "RPBE": [0.48, 1.84, -5.8, -2.4, 0.1], "log10_prefactor": 13.8}, {"step": "TiBr4* → TiBr4(g)", "rev-vdW-DF2": [3.78, 3.78, -21.5, -14.6, -9.8], "r²SCAN+rVV10": [4.34, 4.34, -27.4, -19.5, -14.0], "optB88-vdW": [3.94, 3.94, -23.1, -16.0, -11.0], "RPBE": [1.94, 1.94, -1.8, 1.6, 4.0], "log10_prefactor": 18.7}], "NH3*": [{"step": "NH3* + NH* → 2 NH2*", "rev-vdW-DF2": [-0.42, 0.0, 13.0, 13.1, 13.1], "r²SCAN+rVV10": [-0.51, 0.0, 13.0, 13.1, 13.1], "optB88-vdW": [-0.43, 0.0, 13.0, 13.1, 13.1], "RPBE": [-0.42, 0.04, 12.9, 12.7, 12.5], "bonds_at_the_saddle": "N–H 1.29 Å, N–H 1.34 Å", "log10_prefactor": 13.1}, {"step": "NH3* + N* → NH2* + NH*", "rev-vdW-DF2": [-0.68, 0.15, 11.6, 11.6, 11.6], "r²SCAN+rVV10": [-0.97, 0.11, 12.0, 12.0, 11.9], "optB88-vdW": [-0.91, 0.16, 11.4, 11.5, 11.5], "RPBE": [-1.06, 0.24, 10.6, 10.8, 11.0], "bonds_at_the_saddle": "N–H 1.23 Å, N–H 1.40 Å", "log10_prefactor": 12.9}, {"step": "NH3* → NH3(g)", "rev-vdW-DF2": [0.86, 0.86, 7.0, 8.4, 9.3], "r²SCAN+rVV10": [0.93, 0.93, 6.2, 7.7, 8.8], "optB88-vdW": [0.89, 0.89, 6.7, 8.1, 9.1], "RPBE": [0.37, 0.37, 12.2, 12.7, 13.0], "log10_prefactor": 15.9}, {"step": "NH3* → NH2* + H*", "values": "as above"}]}, "the_precursor_alone": {"about": "One dose and purge of the precursor on the clean face at 400 °C, in rev-vdW-DF2's simulation.", "gases_given_off_less_taken_up_per_nm2": {"TiBr4(g)": -2.3, "TiBr3(g)": 0.064}, "left_on_each_nm2": {"TiBr4*": 2.2, "Br*": 0.064}, "one_of_its_routes": "TiBr4(g) → TiBr4*", "steps": [{"step": "TiBr4(g) → TiBr4*", "values": "as above"}]}, "by_thermodynamics": {"about": "Each reactant's most favourable overall reaction by itself or with the film, whatever its rate, among the calculated solids and this network's gases, by rev-vdW-DF2's free energy at 300 °C.", "TiBr4": "none", "NH3": {"reaction": "NH3(g) → 3/2 H2(g) + 1/2 N2(g)", "electronic energy, and free energy at 200, 300 and 400 °C with each gas at 1 bar, in eV": {"rev-vdW-DF2": [0.84, -0.01, -0.12, -0.24], "r²SCAN+rVV10": [0.99, 0.14, 0.03, -0.09], "optB88-vdW": [0.77, -0.08, -0.19, -0.31], "RPBE": [0.8, -0.05, -0.16, -0.28]}, "agreement": "The functionals disagree on the sign at 300 °C, where they differ by up to 0.22 eV, or 176% of its mean size."}}, "decomposition_in_the_gas": {"method": "Single points in Gaussian bases in our DFT code, on PBE0-D3(BJ) structures, for the single steps that a search with the learned potential OrbMol-v2 found likeliest. Saddles have transition-state theory's rates, and bonds that break without one a ceiling, from rejoining at every collision. The rates are for 10 Pa of the vapour in 100 Pa of N2, and are forward ones alone, so less is lost where the products rejoin. Surfaces, chains and routes of several steps aren't counted, and can be far faster. Against 5 measured rates of silanes' and aluminium alkyls' eliminations at high pressure, the rates were off by a mean factor of 18.1 in ωB97M-V, 19.8 in PBE0-D3(BJ) and 86.0 in r²SCAN-D4. As free-energy barriers, in ωB97M-V, 8 differences between them of over 0.2 eV (0.68 on average) were 29% off, and 100% had the right sign. So ωB97M-V missed our pass mark (tenfold, with differences under 50% off and 85% right in sign). No transition metal's rate was checked, nor the slowing at low pressure. These rates aren't in the simulation.", "TiBr4": {"fastest_at_400_°C": "TiBr4 → TiBr3 + Br", "doubts": ["Some of these results are doubtful; see the notes after them."], "log10 of a ceiling on the calculated channels' forward rate per second at 200, 300 and 400 °C": {"ωB97M-V": [-13.8, -9.1, -5.9], "PBE0-D3(BJ)": [-16.9, -11.6, -7.9], "r²SCAN-D4": [-20.5, -14.4, -10.3], "ωB97M(2)": [-18.9, -13.2, -9.3], "CCSD(T)": [-18.2, -12.6, -8.8]}, "notes_on_the_results": {"doubts": ["ωB97M-V's energy of TiBr4 → TiBr3 + Br is 44 kJ/mol below CCSD(T)'s 334 (both electronic), so the main value is unsure."]}}, "NH3": {"fastest_at_400_°C": "NH3 → NH2 + H", "log10 of a ceiling on the calculated channels' forward rate per second at 200, 300 and 400 °C": {"ωB97M-V": [-38.2, -29.6, -23.6], "PBE0-D3(BJ)": [-36.8, -28.6, -22.7], "r²SCAN-D4": [-36.3, -28.1, -22.3], "ωB97M(2)": [-38.4, -29.8, -23.8], "CCSD(T)": [-37.9, -29.4, -23.5]}}}}, "simulated_growth": {"about": "Simulated every 25 °C. Growth is the metal's atoms a nm² in the last cycle, and counts from 0.15. It's unlimited, as in chemical vapour deposition, if it's over 30 or if a dose of the precursor by itself still deposits over a quarter as much after 200 to 1,900 s of it, on the shared steps, which lack any traps or routes that this cycle's add. That deposit may then still be changing, by tenfold or more. What one reactant deposits otherwise is named at about that share, and etching is a net loss of the metal. Such rates assume an endless supply of gas. Self-limited growth needn't be saturated, since the cycle may clear the residues that stop a reactant by itself. A window is where growth is self-limited, the metal's share of the deposit is within 9 at.% of the film's, the precursor doesn't go on depositing with its residues, and no foreign solid is named. One is named only if it's favoured at the end of every dose (in unlimited growth, of the precursor's), among the elements and the incomplete set of compounds, nearly all binary, that were calculated. The face also has to hold over one atom a nm² of each of its foreign elements, even if only in whole ligands, so a solid may be favoured within a window too. Of several, the one that gains most for each of its atoms is named, though another may be more stable. All four functionals put every checked deposition from a halide, a carbonyl or RuO4 too far uphill, by about half of its enthalpy's mean size, so a lack of growth, or etching, may be false even where they agree.", "doubt": "On a nitride the model has only some of the states through which a real cycle may run, and the metal has to lose its halogens and organic ligands before it joins the film. That can decide the outcome, so a lack of growth may be false. Whether the film grows up to 400 °C in rev-vdW-DF2 is reversed if a metal atom can join or leave the film with one halogen, as at a kink.", "rev-vdW-DF2": {"outcomes": {"50 to 450 °C": "no growth of TiN", "475 to 575 °C": "self-limited growth", "600 to 650 °C": "no growth of TiN"}, "°C": [100, 150, 200, 250, 300, 350, 400], "Ti in a cycle": [0, 0, 0, 0, 0, 0, 0], "N in a cycle": [0, 0, 0, 0, 0, 0, 0], "Ti from the precursor alone": [0, 0, 0, 0, 0, 0, 0], "at_400_°C_where_the_cycles_give_no_growth": {"left_on_each_nm2": {"TiNBr3*": 1.6, "Ti(NH)Br3*": 0.4, "TiNBr2*": 0.34, "Br*": 0.1}, "most_limiting_step": "TiNBr* → TiN* + Br*, in the dose and purge of NH3. Its barrier on the bare face is 1.04 eV. Made ten times faster both ways, it raises the growth a few cycles later from 0.0021 to 0.018, the most of 26 tried that pile up no residue. Over the last 20 of 200 more cycles the mean growth is 0.018 with that haste, and 0.0021 without."}}, "r²SCAN+rVV10": {"outcomes": {"50 to 525 °C": "no growth of TiN", "550 °C": "self-limited growth", "575 to 650 °C": "no growth of TiN"}, "°C": [100, 150, 200, 250, 300, 350, 400], "Ti in a cycle": [0, 0, 0, 0, 0, 0, 0], "N in a cycle": [0, 0, 0, 0, 0, 0, 0], "Ti from the precursor alone": [0, 0, 0, 0, 0, 0, 0], "at_400_°C_where_the_cycles_give_no_growth": {"left_on_each_nm2": {"TiNBr3*": 2.3, "Br*": 0.073, "TiNBr2*": 0.068}, "most_limiting_step": "TiNBr* → TiN* + Br*, in the dose and purge of NH3. Its barrier on the bare face is 1.23 eV. Made ten times faster both ways, it raises the growth a few cycles later from 2.7e-05 to 0.00026, the most of 8 tried that pile up no residue. Over the last 20 of 200 more cycles the mean growth is 0.00025 with that haste, and 2.8e-05 without."}}, "optB88-vdW": {"outcomes": {"50 to 450 °C": "no growth of TiN", "475 to 575 °C": "self-limited growth", "600 to 650 °C": "no growth of TiN"}, "°C": [100, 150, 200, 250, 300, 350, 400], "Ti in a cycle": [0, 0, 0, 0, 0, 0, 0], "N in a cycle": [0, 0, 0, 0, 0, 0, 0], "Ti from the precursor alone": [0, 0, 0, 0, 0, 0, 0], "at_400_°C_where_the_cycles_give_no_growth": {"left_on_each_nm2": {"TiNBr3*": 2.0, "TiNBr2*": 0.25, "Br*": 0.11, "Ti(NH)Br3*": 0.069}, "most_limiting_step": "TiNBr* → TiN* + Br*, in the dose and purge of NH3. Its barrier on the bare face is 1.03 eV. Made ten times faster both ways, it raises the growth a few cycles later from 0.0027 to 0.022, the most of 17 tried that pile up no residue. Over the last 20 of 200 more cycles the mean growth is 0.022 with that haste, and 0.0027 without."}}, "RPBE": {"outcomes": {"50 to 650 °C": "no growth of TiN"}, "°C": [100, 150, 200, 250, 300, 350, 400], "Ti in a cycle": [0, 0, 0, 0, 0, 0, 0], "N in a cycle": [0, 0, 0, 0, 0, 0, 0], "Ti from the precursor alone": [0, 0, 0, 0, 0, 0, 0], "at_400_°C_where_the_cycles_give_no_growth": {"left_on_each_nm2": {"Br*": 2.3, "TiNBr3*": 0.21, "NH*": 0.13, "TiNBr2*": 0.073}, "most_limiting_step": "NH2* → NH* + H*, in the dose and purge of NH3. Its barrier on the bare face is 1.68 eV. Made ten times faster both ways, it raises the growth a few cycles later from 4.2e-05 to 0.011, the most of 2 tried that pile up no residue. Over the last 20 of 200 more cycles the mean growth is 0.005 with that haste, and 0.00017 without."}}, "rev-vdW-DF2, if every adsorbate crowds every other": {"50 to 475 °C": "no growth of TiN", "500 to 575 °C": "self-limited growth", "600 to 650 °C": "no growth of TiN"}, "rev-vdW-DF2, if a metal atom can join or leave the film with one halogen, as at a kink": {"50 to 300 °C": "no growth of TiN", "325 to 575 °C": "self-limited growth", "600 to 650 °C": "no growth of TiN"}}, "one_simulated_cycle": {"about": "Cycle 13 of rev-vdW-DF2's simulation at 475 °C, on each nm². Only the largest amounts are given.", "doses": [{"dose": "TiBr4", "gases_given_off_less_taken_up": {"TiBr4(g)": -0.87, "TiBr3(g)": 0.38, "HBr(g)": 0.019}, "left_after_its_purge": {"TiNBr3*": 1.6, "TiBr4*": 0.5, "Br*": 0.34, "TiNBr2*": 0.056}, "change_in_solids": {}}, {"dose": "NH3", "gases_given_off_less_taken_up": {"HBr(g)": 2.3, "NH3(g)": -0.98, "H2(g)": 0.17, "N2(g)": 0.13, "NHNH(g)": 0.12}, "left_after_its_purge": {"TiNBr3*": 1.2, "TiNBr2*": 0.48, "Br*": 0.41}, "change_in_solids": {"TiN(s)": 0.5}}]}, "simulated_window_up_to_400_°C": {"rev-vdW-DF2": "none", "r²SCAN+rVV10": "none", "optB88-vdW": "none", "RPBE": "none", "agreement": "No functional has one.", "rev-vdW-DF2, if every adsorbate crowds every other": "none", "rev-vdW-DF2, if the steps whose tops weren't found have no barrier": "none", "rev-vdW-DF2, if a metal atom can join or leave the film with one halogen, as at a kink": "325 to 400 °C"}}